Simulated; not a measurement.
{"formula": "SrSn3S4", "space_group": "Pm", "property": "point defect", "of": {"defect": "N on S's site", "site": ["S", "1b", 0.8238, 0.5, 0.4628]}, "method": {"name": "HSE06 supercell at one k-point, with the atoms held where r²SCAN+rVV10 left them after a search in PBEsol, and corrected for its size", "program": "VASP 6.6.1, with our DFT code for the band gap and the permittivities, and pydefect 0.10.1 for the correction"}, "notes": ["Only the nearest neighbours are listed, so longer bonds may be left out.", "A shallow level's depth isn't the hybrid's own, since the model takes its mass and permittivity from the study in r²SCAN."], "caution": "The crystal's structure or ground state is in some doubt; see the notes after the results.", "structure": {"cell": {"a": 4.332, "b": 4.044, "c": 11.374, "beta": 92.04}, "sites": [["Sr", "1a", 0, 0, 0], ["Sn", "1a", 0.2075, 0, 0.5103], ["Sn", "1b", 0.5227, 0.5, 0.7302], ["Sn", "1b", 0.7185, 0.5, 0.2417], ["S", "1a", 0.3308, 0, 0.2518], ["S", "1a", 0.9171, 0, 0.7372], ["S", "1b", 0.4901, 0.5, 0.956], ["S", "1b", 0.8238, 0.5, 0.4628]], "relaxed_in": "r²SCAN+rVV10", "starting_structure": "a calculated one from the Open Quantum Materials Database"}, "values": {"host_band_gap_eV": 1.08, "stable_charges": [0, -1], "transition_levels": [{"charges": "0/-1", "above_valence_band_eV": 0.0, "below_conduction_band_eV": 1.08, "kind": "shallow acceptor"}]}, "ground_state": {"method": "r²SCAN+rVV10", "program": "our DFT code", "energy_above_hull_meV_per_atom": 32, "magnetic_order": "none"}, "notes_on_the_results": {"notes": ["Charges from +1 to −1 were calculated, in a supercell of 48 atoms whose images lie 9.6 Å apart. There, at one mean-value k-point, away from Γ, VASP relaxed ten defect structures with PBEsol, and then, with r²SCAN+rVV10, the best at each charge that the defect held. A relaxation stops, often at its first step in the second functional, once it is predicted to gain under 4 meV more in the first or 8 meV in the second, and that gain is counted. One that runs out of steps may have up to 50 meV left. The size correction (after Kumagai and Oba) uses a static permittivity of 20 to 37 by axis. Of three sites it is on the one that is lowest at a charge of −1, by 0.02 and 1.01 eV in PBEsol. Its other charges were started only there, and on another site its levels may differ. Of the four sites that S has, only three were calculated.", "VASP then ran HSE06 on two of the defect's structures and on the perfect cell, with the atoms held. Those are the states that were stable in r²SCAN or might become so, and the hybrid hasn't tested any other charge. The valence-band top is the perfect cell's highest level, moved by r²SCAN's step from its k-point to the true top, and the gap of 1.1 eV is HSE06's by our DFT code. These values leave out spin–orbit coupling, which narrows the ground state's gap by 0.05 eV.", "As the Fermi level rises through the gap, the defect's charge goes from 0 to −1. (0/−1) is shallow: no deeper state of its hole was found, and a hydrogen-like model with a calculated band mass of 0.32 free-electron masses binds it by under 0.01 eV. No positive state was found to be stable in the gap.", "Counting from the valence-band top, the study from r²SCAN+rVV10's energies, in the same gap, has (0/−1) shallow, under 0.01 eV from the valence-band top by a hydrogen-like model.", "At a charge of −1, it has 3 Sn at 2.09 to 2.15 Å, where S had 3 Sn at 2.54 to 2.66 Å, and lies 0.4 Å off the site.", "The remaining notes are on the crystal's structure and ground state.", "At its size, the gap in r²SCAN+rVV10 is typically 20 to 40% too narrow, by our tests, and can be under half the real one."], "on_the_method": {"known_error": "Only two deep acceptors' levels were checked, which were 0.06 and 0.13 eV deeper than measured."}}, "run_times": {"this_property": ["Our DFT code, r²SCAN single point (8 atoms, 50 k-points): 10 s on 4 vCPUs (Intel Xeon Platinum 8259CL).", "Our DFT code, r²SCAN single point (8 atoms, 196 k-points): 3 s on one H100 GPU.", "Our DFT code, r²SCAN single point with band energies, 4 runs (8 atoms, 50 k-points): from 8 s (bands at 19 k-points) to 20 s (bands at 27 k-points) on 4 vCPUs, summing to 49 s.", "Our DFT code, r²SCAN single point with band energies (8 atoms, 50 k-points, bands at 41 k-points): 3 s on one H100 GPU.", "Our DFT code, HSE06 single point with band energies (8 atoms, 105 k-points, bands at 7 k-points): 3.3 min on 16 vCPUs (AMD EPYC).", "Our DFT code, r²SCAN single point with band energies (8 atoms, 96 k-points, bands at 4 k-points): 11 s on 4 vCPUs (AMD EPYC).", "Our DFT code, r²SCAN DFPT Γ-point phonons, permittivity and Born charges with their ground state (8 atoms, 120 k-points, 360-point k-mesh for the density and further k-points of its own for the field's response): 2.1 min on 16 vCPUs (AMD EPYC).", "pydefect, finite-size charge corrections, 11 runs: 2 s each on 4 vCPUs, summing to 22 s.", "Its runs, timed or not, include those on the perfect crystal, and the semilocal search for the defect's structures."]}}